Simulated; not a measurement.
{"title": "On bare CoO(100), SOCl₂ hands one Cl to one Co atom, while the rest of it bonds to an O atom", "sort": "barrier of a ligand's transfer to an oxide", "process": "A model of a step in thermal atomic layer etching. Materials and reagents are varied systematically, so this pair needn't be a known or workable etch.", "equation": "O* + SOCl₂ → O–SOCl* + Cl*", "notation": "A star marks what is bound to the surface. Each gas is the one written molecule, though some would condense or form dimers, as those of Al and Ga do strongly.", "surface": "bare CoO(100). The reacting atom is one of the top Co atoms, chosen for its low coordination. It starts with 5 O as neighbours. Only paths that hand the ligand to that atom were searched.", "series": [{"series": "On oxides, SOCl₂ hands one Cl to a metal atom, while the rest of it bonds to an O atom", "what_changes": "the surface", "here": "bare CoO(100)"}, {"series": "On the (100) face of a rock-salt oxide, SOCl₂ hands one Cl to a metal atom, while the rest of it bonds to an O atom", "what_changes": "the compound", "here": "CoO"}, {"series": "On bare CoO(100), a reagent hands one Cl to one Co atom, while the rest of it bonds to an O atom", "what_changes": "the reagent", "here": "SOCl₂"}], "method": {"slab": "The slab was cut from the crystal, at r²SCAN+rVV10's lattice, as a stoichiometric and nonpolar one whose ending the learned potential PET-MAD chose. Both its sides were relaxed in r²SCAN+rVV10 before its lowest atoms were held. Its ions start in high spin, in an antiferromagnetic order. The searches for lower electronic states keep that order, and no Hubbard U is used. For this record DFT relaxed all but the 32 held atoms of the slab's 128 (Co₆₄O₆₄), in a periodic cell of 11.94 by 12.27 Å at 76° (1.42 nm²) that is 25 Å high.", "dft": "Plane-wave PAW DFT, with a cutoff of 540 eV (around which the plane waves fade out), the Γ point alone, Gaussian smearing of 0.02 eV and a dipole correction. Each gas is one molecule in a box, at the same cutoff. Structures were converged on r²SCAN+rVV10's own forces, to 0.03 eV/Å unless a doubt says otherwise, by our optimiser, in which a learned potential only chooses the next point. Each energy is then a single point with a search for lower electronic states, magnetic ones included. The values in HSE06-D3(BJ), rev-vdW-DF2 and RPBE are such single points on r²SCAN+rVV10's structures, and not those methods' own minima or saddles. RPBE has no dispersion term, so can put a state that dispersion binds, as it does a large adsorbed molecule, far too high.", "search": "Paths were searched with the potential PET-MAD (PET-MAD-S 1.6, learned from r²SCAN without spin), with D3(BJ) added. From 16 choices of reacting atoms it relaxed 202 poses with the bonds half made, tried to climb from 32 of them to saddles, and drove the bonds from 20 other starts, and found 25 paths, repeats included. The choices were of these sorts: S goes to a bridging O of the same Co atom; S goes to a bridging O that isn't bonded to that Co atom. 2 of the lowest paths were then tried in DFT. The record gives one that runs downhill from the gas if there is one, and otherwise the lowest, preferring those without side reactions. Each saddle has a negative curvature in DFT, and was followed down on both sides. A lower path, or another reaction altogether, may exist. Any barrier between the gas and the path's start wasn't searched for in DFT. That potential was shown Mg in place of Co, and Zn for the reacting atom.", "zero_point_terms": "They are harmonic, from the vibrations of 16 atoms at and around the reacting bonds, with all the others held.", "warnings": "The optimiser's points go through the program's interface for dynamics, which can warn of a trajectory's energy whenever the search jumps to an unrelated structure. A real change of electronic state at a given structure shows against its single point, and is then listed as a doubt."}, "known_errors": ["This sort of step hasn't been checked against measurements on surfaces.", "A search with twice the effort and another seed led DFT to a highest saddle or a product over 0.1 eV lower in 8 of 28 repeated cases (by up to 1.19 eV), and to another sort of outcome in 3. On bare oxides alone, it found a lower one in 4 of 7. A finer k-mesh changed 14 cases' energies by 0.003 eV on average (0.4% of their mean size), and by at most 0.01.", "Molecules and crystals passed our check of the changes between like cases, against measured or tabulated enthalpies, which include the vibrations that these energies lack. r²SCAN+rVV10's mean errors, with their shares of the enthalpies' mean size, were 0.17 eV (5%) for 19 sublimations of halides, 0.10 eV (9%) for 13 gaseous dimers and adducts, 0.31 eV (33%) for 9 gas reactions that each exchange two to four F for Cl (half of it from InF₃ alone) and 0.33 eV (35%) for 4 reactions that form gaseous acetylacetonates. In the first two groups its values mostly lie above the enthalpies. On r²SCAN+rVV10's structures the four shares were 4, 8, 50 and 52% in HSE06-D3(BJ); 11, 10, 39 and 46% in rev-vdW-DF2; 43, 42, 41 and 53% in RPBE; 4, 5, 35 and 24% in ωB97M-V.", "Energies are electronic ones, extrapolated to no smearing, with no zero-point, thermal or entropy terms and no spin–orbit coupling. They hold for this slab and coverage, and the slab's size wasn't varied for this case.", "Products in which the halogen has also taken the site of one of the surface's O weren't sought, so the series leave out the few that turned up. "], "doubts": ["Some of these results are doubtful; see the notes after them."], "reacting_bonds": {"site_and_mechanism": "S goes to a bridging O that isn't bonded to that Co atom", "bonds_to_form": ["Cl132–Co55", "S129–O97"], "bonds_to_break": ["S129–Cl132"]}, "outcome": "One saddle was found on the path.", "values": [{"quantity": "barrier, for a part of the step", "definition": "The energy of the saddle less that of the path's start.", "eV": {"r²SCAN+rVV10": 0.54, "HSE06-D3(BJ)": -0.21, "rev-vdW-DF2": 0.5, "RPBE": 0.59}, "agreement": "The slab's 3 methods with dispersion disagree on the sign, and span 0.75 eV, or 139% of r²SCAN+rVV10's value.", "zero_point_term_to_add_eV": {"r²SCAN+rVV10": -0.01}}, {"quantity": "saddle's energy from the gas, for a part of the step", "definition": "The energy of the saddle less that of the reactants apart. It's negative where the saddle lies below the gas's level.", "eV": {"r²SCAN+rVV10": -1.51, "HSE06-D3(BJ)": -0.85, "rev-vdW-DF2": -1.66, "RPBE": -0.29}, "agreement": "The slab's 3 methods with dispersion agree on the sign, and span 0.81 eV, or 54% of r²SCAN+rVV10's value. RPBE, without dispersion, has the same sign as r²SCAN+rVV10.", "zero_point_term_to_add_eV": {"r²SCAN+rVV10": -0.01}}, {"quantity": "reverse barrier, for a part of the step", "definition": "The energy of the saddle less that of intermediate 1. Each method takes its own largest such value, among the sound states that it calculated, so in rev-vdW-DF2 and RPBE it's from the path's end to the saddle.", "eV": {"r²SCAN+rVV10": 0.82, "HSE06-D3(BJ)": 1.38, "rev-vdW-DF2": 0.62, "RPBE": 0.76}, "agreement": "The slab's 3 methods with dispersion span 0.76 eV, or 93% of r²SCAN+rVV10's value.", "zero_point_term_to_add_eV": {"r²SCAN+rVV10": -0.06}}, {"quantity": "largest rise, for a part of the step", "definition": "Each method's own largest rise from one state to a later one, between the reactants and the products, among the states that it calculated. In r²SCAN+rVV10 it's from the path's start to the saddle.", "eV": {"r²SCAN+rVV10": 0.54, "HSE06-D3(BJ)": 0.28, "rev-vdW-DF2": 0.5, "RPBE": 0.59}, "agreement": "The slab's 3 methods with dispersion span 0.26 eV, or 48% of r²SCAN+rVV10's value.", "zero_point_term_to_add_eV": {"r²SCAN+rVV10": -0.01}}, {"quantity": "adsorption energy", "definition": "The energy of intermediate 1 less that of the reactants apart. It's negative where the gas binds. That state is a chemically bound adduct, with S129–O97 formed. Only places near the reacting sites were searched.", "eV": {"r²SCAN+rVV10": -2.32, "HSE06-D3(BJ)": -2.23, "rev-vdW-DF2": -2.27, "RPBE": -1.01}, "agreement": "The slab's 3 methods with dispersion agree on the sign, and span 0.09 eV, or 4% of r²SCAN+rVV10's value. RPBE, without dispersion, has the same sign as r²SCAN+rVV10.", "zero_point_term_to_add_eV": {"r²SCAN+rVV10": 0.05}}, {"quantity": "reaction energy", "definition": "The energy of the path's end less that of the reactants apart. It's negative where the step releases energy. The product is the minimum in which this path ends, and may not be the lowest.", "eV": {"r²SCAN+rVV10": -2.16, "HSE06-D3(BJ)": -1.95, "rev-vdW-DF2": -2.28, "RPBE": -1.04}, "agreement": "The slab's 3 methods with dispersion agree on the sign, and span 0.33 eV, or 15% of r²SCAN+rVV10's value. RPBE, without dispersion, has the same sign as r²SCAN+rVV10.", "zero_point_term_to_add_eV": {"r²SCAN+rVV10": 0.05}}], "notes": ["Where two minima follow each other on the path, the saddle between them wasn't located. They can differ in conformation or in bonding.", "A separate search over sites and conformers found no product of this equation alone that lies more than 0.05 eV below this path's.", "No rate is given, since the barrier or the vibrations that were calculated don't support one.", "HSE06-D3(BJ)'s values are less sure, since the program warned of the surface before the step, the path's start, the saddle, intermediate 1 and the path's end (dispersion reference change).", "D3's coefficients for Co switch near these structures, by a step of about 0.08 eV for each such atom, so HSE06-D3(BJ)'s values, and any that build on them, are less sure."], "states": {"about": "All of these are r²SCAN+rVV10's, unless a key names another method. An atom's number is its place in the cell, and a bonded neighbour is any atom within about 1.3 times the sum of the covalent radii, which at a saddle can be a mere contact. Energies count from the surface before the step, with any arriving gas far away. An imaginary wavenumber is from DFT's curvature along a direction that the optimiser's model gave, so its size is a lower limit. Atoms' moments are Hirshfeld's. A slab's gap and edges are those of the whole thin slab at its k-points, surface states and underside included, so they aren't the material's own. Where a molecule has no bound empty level, its LUMO is a state of its box. The dipole is the whole cell's, and is positive where its positive end is on top.", "in_order": [{"state": "the surface before the step", "is": "a minimum", "bonded_neighbours_Å": {"Co55": "O103 2.09, O106 2.09, O81 2.10, O108 2.12, O105 2.12", "O97": "Co49 2.09, Co56 2.09, Co3 2.10, Co59 2.12, Co64 2.13"}, "bader_charges_e": {"Co55": 1.3, "O97": -1.31}, "moments_muB": {"cell": 0.0, "Co55": 2.58}, "gap_eV": {"r²SCAN+rVV10": 1.05, "HSE06-D3(BJ)": 3.11}, "band_edges_from_the_vacuum_eV": {"r²SCAN+rVV10": {"highest_filled": -4.02, "lowest_empty": -2.97}, "HSE06-D3(BJ)": {"highest_filled": -5.07, "lowest_empty": -1.96}}, "dipole_e_Å": -0.01}, {"state": "the arriving gas", "is": "a molecule of SOCl₂", "lengths_Å": {"S129–Cl132": 2.09}, "bonded_neighbours_Å": {"S129": "O130 1.44, Cl131 2.09, Cl132 2.09", "Cl132": "S129 2.09"}, "bader_charges_e": {"S129": 1.76, "Cl132": -0.27}, "homo_lumo_gap_eV": {"r²SCAN+rVV10": 4.44, "HSE06-D3(BJ)": 5.38}}, {"state": "the path's start", "is": "a minimum", "energy_eV": -2.05, "lengths_Å": {"Cl132–Co55": 3.88, "S129–O97": 2.85, "S129–Cl132": 2.42}, "bonded_neighbours_Å": {"Co55": "O106 2.10, O103 2.10, O81 2.10, O105 2.11, O108 2.12", "O97": "Co3 2.04, Co49 2.06, Co64 2.13, Co59 2.13, Co56 2.17", "S129": "O130 1.49, Cl131 2.40, Cl132 2.42", "Cl132": "Co56 2.40, S129 2.42"}, "bader_charges_e": {"Co55": 1.31, "O97": -1.27, "S129": 1.33, "Cl132": -0.5, "sum over the atoms from the gas": -0.87}, "moments_muB": {"cell": -1.3, "Co55": 2.58}, "gap_eV": {"r²SCAN+rVV10": 0.01, "HSE06-D3(BJ)": 1.13}, "dipole_e_Å": -0.69, "other_bonds_since_the_reactants": "Co56–Cl132, Co59–Cl131 and Co64–O130 formed"}, {"state": "the saddle", "is": "a saddle", "energy_eV": -1.51, "lengths_Å": {"Cl132–Co55": 3.79, "S129–O97": 2.11, "S129–Cl132": 2.39}, "angles_deg": {"S129–Cl132–Co55": 123, "Cl132–S129–O97": 89}, "imaginary_wavenumber_per_cm": 465, "bonded_neighbours_Å": {"Co55": "O81 2.10, O106 2.10, O105 2.11, O103 2.11, O108 2.11", "O97": "S129 2.11, Co49 2.11, Co56 2.22", "S129": "O130 1.47, O97 2.11, Cl131 2.39, Cl132 2.39", "Cl132": "Co56 2.38, S129 2.39"}, "bader_charges_e": {"Co55": 1.31, "O97": -1.12, "S129": 1.58, "Cl132": -0.49, "sum over the atoms from the gas": -0.64}, "moments_muB": {"cell": 0.0, "Co55": 2.58}, "gap_eV": {"r²SCAN+rVV10": 0.08, "HSE06-D3(BJ)": 1.02}, "dipole_e_Å": -0.54, "other_bonds_since_the_reactants": "Co56–Cl132, Co59–Cl131 and Co64–O130 formed"}, {"state": "intermediate 1", "is": "a minimum", "energy_eV": -2.32, "lengths_Å": {"Cl132–Co55": 3.73, "S129–O97": 1.56, "S129–Cl132": 2.52}, "bonded_neighbours_Å": {"Co55": "O106 2.10, O105 2.10, O108 2.10, O81 2.10, O103 2.12", "O97": "S129 1.56, Co49 2.16", "S129": "O130 1.47, O97 1.56, Cl131 2.50, Cl132 2.52", "Cl132": "Co56 2.35, S129 2.52"}, "bader_charges_e": {"Co55": 1.31, "O97": -1.36, "S129": 2.21, "Cl132": -0.54, "sum over the atoms from the gas": -0.15}, "moments_muB": {"cell": 0.0, "Co55": 2.57}, "gap_eV": {"r²SCAN+rVV10": 1.0, "HSE06-D3(BJ)": 2.69}, "dipole_e_Å": -0.67, "other_bonds_since_the_reactants": "Co56–Cl132, Co59–Cl131 and Co64–O130 formed, and Co3–O97 and Co64–O97 parted"}, {"state": "the path's end", "is": "a minimum", "energy_eV": -2.16, "lengths_Å": {"Cl132–Co55": 2.47, "S129–O97": 1.54, "S129–Cl132": 3.5}, "bonded_neighbours_Å": {"Co55": "O108 2.11, O105 2.13, O103 2.22, Cl132 2.47", "O97": "S129 1.54, Co49 2.22", "S129": "O130 1.47, O97 1.54, Cl131 2.32", "Cl132": "Co56 2.42, Co55 2.47"}, "bader_charges_e": {"Co55": 1.3, "O97": -1.37, "S129": 2.22, "Cl132": -0.67, "sum over the atoms from the gas": -0.16}, "moments_muB": {"cell": 0.0, "Co55": 2.57}, "gap_eV": {"r²SCAN+rVV10": 0.54, "HSE06-D3(BJ)": 1.85}, "dipole_e_Å": -0.54, "other_bonds_since_the_reactants": "Co56–Cl132, Co59–Cl131 and Co64–O130 formed, and Co3–O97, Co59–O97 and Co64–O97 parted"}]}, "structures": {"about": "Positions in Å of the reacting groups and the atoms that hold them, with the vacuum along +z. The minima and saddles are r²SCAN+rVV10's. The slab is periodic in its plane, so two bonded atoms may be printed a cell apart.", "the path's start": "Co3 4.47 10.44 10.25; Co49 5.96 8.99 12.30; Co55 2.98 6.01 12.30; Co56 2.96 8.93 12.46; Co59 6.00 11.96 12.44; Co64 2.99 11.94 12.37; O81 2.99 5.97 10.20; O97 4.50 10.44 12.29; O103 1.45 7.46 12.28; O105 1.50 4.51 12.30; O106 4.50 7.46 12.29; O108 4.47 4.51 12.31; S129 4.05 10.96 15.06; O130 3.09 11.90 14.39; Cl131 6.06 12.26 14.82; Cl132 2.76 8.93 14.85", "the saddle": "Co3 4.46 10.47 10.27; Co49 6.02 8.99 12.34; Co55 2.99 6.02 12.30; Co56 2.92 8.89 12.44; Co59 6.04 12.03 12.40; Co64 2.94 12.00 12.35; O81 2.99 5.98 10.20; O97 4.51 10.42 12.68; O103 1.44 7.45 12.26; O105 1.50 4.53 12.31; O106 4.50 7.48 12.29; O108 4.48 4.52 12.31; S129 4.18 10.78 14.73; O130 3.16 11.79 14.42; Cl131 6.13 12.16 14.78; Cl132 2.79 8.84 14.82", "the path's end": "Co3 4.44 10.47 10.23; Co49 6.12 8.92 12.32; Co55 2.98 6.00 12.48; Co56 2.86 8.68 12.57; Co59 6.12 12.08 12.47; Co64 2.86 12.04 12.45; O81 2.98 5.98 10.26; O97 4.50 10.19 13.14; O103 1.34 7.46 12.14; O105 1.48 4.49 12.34; O106 4.59 7.53 12.19; O108 4.48 4.53 12.35; S129 4.17 10.58 14.59; O130 3.11 11.60 14.51; Cl131 6.06 11.88 14.88; Cl132 2.91 7.31 14.57"}, "notes_on_the_results": {"doubts": ["Off the path, the search met a minimum at -2.45 eV in r²SCAN+rVV10, in which bonds have already changed (Co55–S129 and Co56–Cl131 formed, and S129–Cl131 parted). So there may be an easier way, and no value counts from it.", "S129–Cl132 parted between intermediate 1 and the path's end, where no saddle was located, so the saddles given are those of other parts of the step.", "Another proposed path, which might be lower, came to nothing in DFT. It reacted in another way first.", "The total spin changes between the reactants apart and the path's start. The crossing between the spin states wasn't calculated, and may lie higher or slow the step.", "The total spin changes between the path's start and the saddle. The crossing between the spin states wasn't calculated, and may lie higher or slow the step.", "In intermediate 1 the gas has pulled O97 off Co56, Co3, Co59 and Co64, and values that count from or to this state include that.", "In the path's end the slab's own bonds Co3–O97, Co59–O97 and Co64–O97 have also parted, and its energy includes that rebuilding.", "In the path's start and the saddle the gap has closed, or nearly, so electrons have probably moved in a way that this functional and cell describe poorly.", "The single point of intermediate 1 has a force of 0.42 eV/Å, where the run that made its structure had 0.02."]}, "run_times": ["search for a molecule's low forms with the learned potential OrbMol-v2 (4 atoms): 10 s on 8 vCPUs (AMD EPYC).", "search for the step's paths with the learned potential PET-MAD and D3(BJ) (132 atoms): 4,159 s on 16 vCPUs (Intel Xeon).", "r²SCAN+rVV10 relaxation, with the learned potential PET-MAD choosing the steps, 9 runs (128 to 132 atoms): 1,691 to 4,447 s each on 16 vCPUs (AMD EPYC, AMD EPYC 9755, Intel Xeon, Intel Xeon 6975P-C, Intel Xeon Platinum 8488C).", "r²SCAN+rVV10 single point, with a search for lower electronic states, 13 runs (128 to 132 atoms): 1,385 to 3,529 s each on 16 vCPUs (AMD EPYC, AMD EPYC 9755, Intel Xeon, Intel Xeon 6975P-C, Intel Xeon Platinum 8488C).", "r²SCAN+rVV10 relaxation of a molecule in the DFT code, with the learned potential PET-MAD choosing the steps (4 atoms): 15 s on 8 vCPUs (AMD EPYC).", "r²SCAN+rVV10 single point of a molecule in the DFT code, with a search for lower electronic states (4 atoms): 20 s on 8 vCPUs (AMD EPYC).", "r²SCAN+rVV10 search for saddles and their ends in the DFT code, with the learned potential PET-MAD choosing the steps (132 atoms): 36,712 s on 16 vCPUs (Intel Xeon 6975P-C).", "search for the lowest product with the learned potential PET-MAD and D3(BJ) (132 atoms): 305 s on 16 vCPUs (AMD EPYC).", "rev-vdW-DF2 single point of a molecule in the DFT code, with a search for lower electronic states (4 atoms): 13 s on 8 vCPUs (AMD EPYC).", "RPBE single point of a molecule in the DFT code, with a search for lower electronic states (4 atoms): 8 s on 8 vCPUs (AMD EPYC).", "HSE06-D3(BJ) single point of a molecule in the DFT code, with a search for lower electronic states (4 atoms): 15 s on 8 vCPUs (AMD EPYC).", "rev-vdW-DF2 single point, with a search for lower electronic states, 3 runs (128 to 132 atoms): 633 to 1,065 s each on 16 vCPUs (AMD EPYC 9755, Intel Xeon 6975P-C).", "RPBE single point, with a search for lower electronic states, 3 runs (128 to 132 atoms): 1,168 to 1,809 s each on 16 vCPUs (AMD EPYC 9755, Intel Xeon 6975P-C).", "HSE06-D3(BJ) single point, with a search for lower electronic states, 3 runs (128 to 132 atoms): 75 to 231 s each on one H100.", "rev-vdW-DF2 single points on 3 structures in the DFT code, with a search for lower electronic states (132 atoms): 2,270 s on 16 vCPUs (AMD EPYC 9755).", "RPBE single points on 3 structures in the DFT code, with a search for lower electronic states (132 atoms): 4,451 s on 16 vCPUs (AMD EPYC 9755).", "HSE06-D3(BJ) single points on 3 structures in the DFT code, with a search for lower electronic states (132 atoms): 343 s on one H100.", "r²SCAN+rVV10 force constants by finite differences in the DFT code, 6 runs (128 to 132 atoms): 4,823 to 8,821 s each on 16 vCPUs (AMD EPYC 9755, Intel Xeon 6975P-C).", "r²SCAN+rVV10 force constants by finite differences in the DFT code (4 atoms): 59 s on 8 vCPUs (AMD EPYC)."]}